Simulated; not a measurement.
{"formula": "Nb2Se9", "space_group": "P-1", "property": "orbital make-up of the electronic states", "method": {"name": "r²SCAN+rVV10, with Löwdin's projections of the states", "program": "our DFT code", "known_error": "In our tests on 61 crystals, our DFT code and VASP agreed within 0.05 eV on a centre and 1 point on a share nine times in ten, but another choice of orbitals often changes a share by 10 to 60% of itself, and typically moves a centre by 0.1 eV, or by 0.3 for an early metal's d and 0.7 for a metal's p."}, "notes": ["Our DFT code projects the states on free atoms' orbitals, made orthogonal by Löwdin's method, and our own script averages over energy, so counts and shares are approximate.", "A shell's centre is the mean energy of the middle 80% of its filled states, over all its element's atoms, and its marks are the means around their 10% and 90% points. Its count includes its share of the bonds, so a formally empty shell has one too.", "Energies are from the valence-band top, and states are counted down to −17 eV. A shell may have gaps between its marks, so its centre is a mean and needn't be a level. Weight in a distant band can pull a mark far out, and the centre too.", "The shares of the highest filled and the lowest empty state are means over any states that are degenerate with them. Those within 0.3 eV can differ, since a flatter band nearby can outweigh that state.", "The rest of the states lies in shells that aren't named, such as most elements' outer s, or in no orbital, as between the atoms. Most metals' empty p shells aren't projected on, so their neighbours' counts and shares take in part of that weight.", "These states are calculated without spin–orbit coupling, which would split Se 4p."], "caution": "The crystal's structure or ground state is in some doubt; see the notes after the results.", "values": {"filled_shells": {"Nb 4d": {"electrons_per_atom": 4.1, "centre_eV": -2.7, "lower_mark_eV": null, "upper_mark_eV": -0.2}, "Se 4p": {"electrons_per_atom": 4.2, "centre_eV": -3.36, "lower_mark_eV": -6.1, "upper_mark_eV": -1.2}}, "shares_within_0.3_eV_of_the_valence_band_top_percent": {"Nb 4d": 70, "Se 4p": 27, "the rest": 3}, "shares_within_0.3_eV_of_the_conduction_band_bottom_percent": {"Se 4p": 79, "Nb 4d": 13, "the rest": 8}, "shares_of_the_highest_filled_state_percent": {"Nb 4d": 72, "Se 4p": 27, "the rest": 2}, "shares_of_the_lowest_empty_state_percent": {"Se 4p": 80, "Nb 4d": 12, "the rest": 9}}, "structure": {"cell": {"a": 8.212, "b": 8.351, "c": 8.464, "alpha": 98.82, "beta": 94.64, "gamma": 91.97}, "sites": [["Nb", "2i", 0.0838, 0.1375, 0.1023], ["Nb", "2i", 0.411, 0.4022, 0.3626], ["Se", "2i", 0.0514, 0.5936, 0.7794], ["Se", "2i", 0.0756, 0.8405, 0.1748], ["Se", "2i", 0.1088, 0.2879, 0.4146], ["Se", "2i", 0.1668, 0.0257, 0.8105], ["Se", "2i", 0.2306, 0.4264, 0.0884], ["Se", "2i", 0.3111, 0.6824, 0.5044], ["Se", "2i", 0.4046, 0.0953, 0.1914], ["Se", "2i", 0.4643, 0.304, 0.6446], ["Se", "2i", 0.4732, 0.6891, 0.9169]], "relaxed_in": "r²SCAN+rVV10", "starting_structure": "a calculated one from the Materials Project"}, "ground_state": {"method": "r²SCAN+rVV10", "program": "our DFT code", "energy_above_hull_meV_per_atom": 0, "magnetic_order": "none"}, "notes_on_the_results": {"notes": ["Part of Nb 4d lies far down, among the s bands, which pull its lower mark down to −8.9 eV, so that isn't given as a value.", "The remaining notes are on the crystal's structure and ground state.", "At its size, the gap in r²SCAN+rVV10 is typically 20 to 40% too narrow, by our tests, and can be under half the real one."]}, "run_times": {"this_property": ["Our DFT code, r²SCAN+rVV10 single point with density of states (22 atoms, 4×4×4 k-mesh, 7×7×7 k-mesh for the density of states): 2.3 min on 16 vCPUs (AMD EPYC)."]}}